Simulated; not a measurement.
{"formula": "La3Ta2N6", "space_group": "I4/mmm", "property": "orbital make-up of the electronic states", "method": {"name": "r²SCAN, with Löwdin's projections of the states", "program": "our DFT code", "known_error": "In our tests on 61 crystals, our DFT code and VASP agreed within 0.05 eV on a centre and 1 point on a share nine times in ten, but another choice of orbitals often changes a share by 10 to 60% of itself, and typically moves a centre by 0.1 eV, or by 0.3 for an early metal's d and 0.7 for a metal's p."}, "notes": ["Our DFT code projects the states on free atoms' orbitals, made orthogonal by Löwdin's method, and our own script averages over energy, so counts and shares are approximate.", "A shell's centre is the mean energy of the middle 80% of its filled states, over all its element's atoms, and its marks are the means around their 10% and 90% points. Its count includes its share of the bonds, so a formally empty shell has one too.", "What a shell has below the lowest energy that is counted, as in the 2s bands of N, O and F, is left out, so its count can be short.", "Energies are from the Fermi level, and states are counted down to −12 eV. A shell may have gaps between its marks, so its centre is a mean and needn't be a level. Weight in a distant band can pull a mark far out, and the centre too.", "Densities of states are of both spins, and are converged to about 5%, except beside narrow peaks and in dips. Those at the Fermi level are averaged over about 0.1 eV, so beside a steep edge they take in its tail.", "The rest of the states lies in shells that aren't named, such as most elements' outer s, or in no orbital, as between the atoms. Most metals' empty p shells aren't projected on, so their neighbours' counts and shares take in part of that weight.", "The d shell of La is wide enough to take in part of the neighbours' states, so its weight in the filled states and at the Fermi level can be too high.", "The f shell of La is empty in the free atom, so its count is mixed in from other states, and its weight in the filled states and at the Fermi level depends much on the projection.", "These states are calculated without spin–orbit coupling, which would split Ta 5d."], "structure": {"cell": {"a": 4.07, "c": 20.177}, "sites": [["La", "2a", 0, 0, 0], ["La", "4e", 0, 0, 0.1805], ["Ta", "4e", 0, 0, 0.3988], ["N", "4e", 0, 0, 0.3024], ["N", "8g", 0, 0.5, 0.0861]], "relaxed_in": "r²SCAN", "starting_structure": "a measured one from the Crystallography Open Database"}, "values": {"filled_shells": {"La 5d": {"electrons_per_atom": 1.4, "centre_eV": -4.12, "lower_mark_eV": -5.7, "upper_mark_eV": -1.8}, "La 4f": {"electrons_per_atom": 0.2, "centre_eV": -3.19, "lower_mark_eV": -5.1, "upper_mark_eV": -1.1}, "Ta 5d": {"electrons_per_atom": 2.7, "centre_eV": -4.91, "lower_mark_eV": -6.2, "upper_mark_eV": -2.6}, "N 2p": {"electrons_per_atom": 4.0, "centre_eV": -4.11, "lower_mark_eV": -5.9, "upper_mark_eV": -2.5}}, "states_at_the_fermi_level_per_eV_per_atom": 0.16, "mean_states_per_eV_per_atom_in_ranges_from_the_fermi_level": {"−1.5 to 0 eV": 0.061, "−0.3 to 0 eV": 0.11, "0 to 0.3 eV": 0.29, "0 to 1.5 eV": 0.45}, "shares_at_the_fermi_level_percent": {"Ta 5d": 34, "La 5d": 34, "N 2p": 14, "La 4f": 12, "the rest": 7}, "states_at_the_fermi_level_per_eV_per_atom_of_its_element": {"La 5d": 0.2, "La 4f": 0.071, "Ta 5d": 0.3, "N 2p": 0.04}}, "ground_state": {"method": "r²SCAN", "program": "our DFT code", "energy_above_hull_meV_per_atom": 0, "magnetic_order": "none"}, "notes_on_the_results": {"notes": ["Within 1.5 eV of the Fermi level the density of states, per eV and atom and averaged over about 0.1 eV, is highest (0.76) at +1.25 eV. Unaveraged, it is under 0.002, as in a gap or a very light band, from about −1.53 to −1.33 eV."]}, "run_times": {"this_property": ["Our DFT code, r²SCAN single point with density of states (11 atoms, 9×9×9 k-mesh, 17×17×17 k-mesh for the density of states): 38 s on 16 vCPUs (AMD EPYC)."]}}